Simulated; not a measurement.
{"material": "amorphous In₇₉Ga₂₁ oxide", "nominal_atomic_percent": {"Ga": 8.4, "In": 31.6, "O": 60.0}, "how_its_cells_were_made": "The learned potential PET-MAD-S 1.6 cooled 6 melts of about 100 atoms (starting temperature 3300 to 4000 K) at 73 to 89 K/ps, with its pressure corrected to DFT's, to 45% of their starting temperature, and then to 300 K in a few ps. VASP, in r²SCAN+rVV10 without spin, then relaxed each glass's atoms and volume at 0 K. Springs kept the hot anions from pairing. So fast a quench leaves more disorder than a real glass has, and the composition may really crystallise or unmix.", "cell": "Number 4 of 6. One cell's values scatter about the glass's.", "atoms_in_the_cell": {"Ga": 9, "In": 31, "O": 60}, "structure": {"method": "A learned potential's quench, last relaxed in r²SCAN+rVV10 by our DFT code.", "cubic_cell_side_angstrom": 10.901, "positions_angstrom": {"Ga": [[9.5, 0.3, 10.21], [6.52, 9.66, 7.93], [9.5, 2.18, 4.41], [3.47, 4.05, 7.32], [8.68, 1.37, 1.77], [5.34, 6.51, 8.14], [10.1, 7.47, 6.27], [6.29, 0.82, 0.01], [1.66, 10.44, 10.62]], "In": [[1.96, 1.15, 5.6], [8.01, 5.18, 6.59], [2.12, 6.76, 5.43], [4.63, 9.03, 10.49], [7.56, 6.05, 10.83], [4.72, 1.42, 8.16], [2.58, 2.96, 0.03], [0.49, 6.65, 2.8], [4.49, 9.79, 5.69], [9.85, 8.26, 9.31], [0.99, 1.13, 2.69], [2.57, 6.55, 10.09], [10.67, 5.34, 8.79], [10.37, 3.8, 0.84], [8.26, 3.0, 8.9], [6.54, 2.1, 5.69], [1.85, 9.58, 7.6], [4.39, 0.65, 2.54], [8.59, 4.97, 3.51], [9.41, 10.71, 6.93], [5.94, 3.24, 2.53], [2.39, 9.04, 2.78], [5.18, 5.43, 4.82], [0.34, 4.12, 5.89], [5.28, 3.97, 10.38], [0.59, 2.15, 8.5], [4.59, 6.45, 1.87], [2.51, 3.82, 3.48], [7.3, 8.11, 4.66], [10.2, 9.45, 3.76], [7.39, 8.97, 1.21]], "O": [[6.0, 7.54, 0.61], [8.62, 6.5, 5.02], [0.85, 3.87, 10.02], [8.25, 8.92, 3.02], [1.86, 3.04, 6.97], [7.27, 3.39, 7.19], [3.29, 0.18, 6.91], [10.88, 8.69, 7.54], [9.12, 6.59, 7.79], [9.97, 1.73, 0.46], [6.1, 6.07, 6.54], [5.51, 10.34, 1.13], [9.08, 3.01, 2.72], [2.64, 9.3, 9.53], [1.32, 3.06, 1.79], [3.31, 7.83, 0.75], [1.23, 10.45, 4.16], [3.52, 5.03, 0.31], [5.49, 8.24, 8.71], [0.28, 7.66, 4.71], [0.56, 6.85, 9.92], [10.12, 3.64, 7.75], [5.46, 10.74, 9.44], [9.82, 5.57, 1.93], [3.0, 8.4, 6.31], [0.45, 2.29, 4.62], [8.3, 9.7, 8.45], [3.29, 5.0, 5.62], [2.67, 7.0, 3.28], [10.82, 9.96, 10.23], [6.43, 2.27, 9.67], [9.43, 1.27, 8.68], [4.11, 9.84, 3.68], [4.66, 2.82, 6.54], [4.33, 4.6, 3.01], [0.42, 8.59, 2.12], [1.84, 1.22, 9.89], [6.2, 8.8, 6.21], [6.34, 5.4, 9.27], [3.78, 3.11, 9.08], [8.04, 10.78, 0.32], [8.65, 7.77, 10.89], [6.79, 4.15, 4.3], [0.57, 0.44, 7.1], [8.99, 4.52, 10.21], [6.37, 4.83, 1.17], [6.05, 0.35, 6.9], [9.13, 9.1, 5.59], [0.63, 6.0, 6.81], [4.4, 2.27, 1.0], [2.29, 10.79, 1.44], [9.82, 0.56, 3.01], [3.59, 5.82, 8.29], [0.98, 5.03, 4.06], [5.79, 1.56, 3.82], [7.01, 1.9, 1.37], [9.3, 3.95, 5.2], [5.8, 6.99, 3.6], [8.51, 1.17, 5.54], [2.89, 1.78, 3.74]]}}, "density": {"method": "The volume that VASP's r²SCAN+rVV10 gave after the learned potential's quench.", "known_error": "It was 4% from the measured density (root mean square) in 45 oxide glasses and dense films.", "g_per_cm3": 6.6}, "thermal_conductivity": {"method": "Calculated by the harmonic theory of Allen and Feldman, in r²SCAN+rVV10 without spin, by our plane-wave PAW DFT code. That relaxed the cell's atoms again at its volume, to 0.003 eV/Å, and found its force constants by perturbation theory, at 500 eV and Γ. They were interpolated to 4×4×4 wavevectors, with the long-ranged forces of the Born charges. A mode's diffusivity sums its couplings to the others by the heat flux, and we gave that sum's delta function a Gaussian's standard deviation of 1 meV, which is four spacings of the lower half of the modes. The modes have Bose–Einstein statistics, and the structure is frozen at every temperature. Anharmonicity, the long free paths of sound waves, any electrons' heat and a film's interfaces are left out.", "known_error": "It usually reads low, and it failed its check on films. For about 55 bulk oxide glasses at room temperature, it gave a median 0.8 of the measured value, and 0.65 to 1.1 for eight in ten. About a quarter of those were measured as diffusivities, which we multiplied by our own heat capacities. For 19 oxide and nitride films the median was 0.8 too, but that range was 0.5 to 1.6, and it predicted the changes between one laboratory's films no better than assuming none. In–Zn and In–Ga–Zn oxides read 0.45 to 0.75, and no oxide of Hf or Zr could be checked. Other temperatures are nearly unchecked, and the cold values can be much lower still, as Si₃N₄'s was at 100 K.", "at_300_k_w_per_m_k": 0.786, "along_x_y_and_z_at_300_k_w_per_m_k": [0.763, 0.816, 0.78], "by_temperature_w_per_m_k": {"100 K": 0.442, "150 K": 0.58, "200 K": 0.676, "250 K": 0.741, "300 K": 0.786, "400 K": 0.84, "500 K": 0.869, "600 K": 0.886}}, "dielectric_response": {"method": "Perturbation theory in r²SCAN+rVV10 by our DFT code, on a shifted 2×2×2 mesh, with the ions' part from the harmonic modes at Γ. One soft mode can dominate that part in a cell.", "known_error": "These weren't themselves checked against measurements. In 356 oxide cells both constants were a median 2% above those of a method in VASP, whose static constant erred by about 25% against measured oxides. That one was 1.6 to 1.8 times too high for five of nine films with much La or Zr, and only 0.4 to 0.6 of the four highest measured constants, those of Nb₂O₅, SrTa₂O₆, LaLuO₃ and a bismuth borate.", "electronic_dielectric_constant": 4.34, "static_dielectric_constant": 14.6, "mean_born_charges_e": {"Ga": 3.01, "In": 3.25, "O": -2.13}}, "run_times": ["r²SCAN+rVV10 relaxation, perturbation theory with a field and Allen–Feldman sums in our DFT code (100 atoms): 664 s on 16 vCPUs (AMD EPYC)."]}